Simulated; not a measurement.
{"formula": "Y5In2O", "space_group": "Pnma", "property": "magnetic ground state among collinear orders", "method": {"name": "r²SCAN", "program": "dft", "known_error": "On metals with no moment on V to Ni or in an f shell in our tests, it told rightly whether a magnet has a net moment or is an antiferromagnet in 4 of 7, gave moments to 7 of 18 that have no magnetic order, and made weak magnets' moments several times too large. Its competing phases and elements may have used any of our builds. Put on one zero, their energies agreed within 0.13 meV per atom in nine of ten, but about one magnetic run in fifty ended in another state."}, "notes": ["The moments are spins alone, and a site's is that within a sphere whose radius is about 0.4 of its atom's shortest bond.", "A label such as Y1 counts that element's sites, in the structure's order.", "The polarisation is averaged over about 0.1 eV."], "caution": "Some of these results are doubtful; see the notes after them.", "values": {"magnetic_order": "ferromagnetic", "kind_of_order_is_decided_in_this_method": false, "net_moment_μB_per_formula_unit": 1.01, "magnetisation_T": 0.058, "site_moments_μB": {"Y1": 0.04, "Y2": 0.1, "Y4": 0.07}, "spin_polarisation_at_fermi_level_percent": 0, "list_of_orders": [{"order": "parallel spins", "energy_meV_per_magnetic_atom": 0}, {"order": "no moments", "energy_meV_per_magnetic_atom": 7.7}]}, "structure": {"cell": {"a": 8.686, "b": 6.628, "c": 14.159}, "sites": [["Y", "4a", 0, 0, 0], ["Y", "4c", 0.0526, 0.25, 0.207], ["Y", "4c", 0.2693, 0.25, 0.8752], ["Y", "8d", 0.1309, 0.5037, 0.6001], ["In", "4c", 0.2103, 0.25, 0.4066], ["In", "4c", 0.4322, 0.25, 0.689], ["O", "4c", 0.179, 0.25, 0.0504]], "relaxed_in": "r²SCAN", "starting_structure": "a calculated one from the Alexandria database"}, "ground_state": {"method": "r²SCAN", "program": "dft", "energy_above_hull_meV_per_atom": 89}, "notes_on_the_results": {"notes": ["By their coarse meshes of k-points, the list's energies can be several meV off.", "The magnetic order is undecided, since a rougher run with opposed spins, which are slight within the atomic spheres, ended near or below parallel spins and wasn't followed up. The values are for the lowest of the other states. DFT often gives a metal weak moments that the real one lacks, so this one's may not be real.", "No state is clearly lower than this one, of those found from ten collinear starts. The list's distances and energies, per magnetic atom, are from rougher runs with fewer k-points, on the structure relaxed from parallel spins. With the two compared states relaxed and with the full k-points, the best other state lies 6.5 meV per magnetic atom higher. Most of the moment lies outside the spheres of the atoms that count as magnetic, so these energies aren't couplings between those atoms' spins. One rougher run, whose opposed spins are slight within the atomic spheres, ended 2.2 meV per magnetic atom above parallel spins, and isn't counted among the other states. So parallel spins may lead by less or not at all. The atoms that count as magnetic here are 3/5 of the Y."]}}